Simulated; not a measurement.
{"formula": "TiAs2O7", "space_group": "C2/c", "property": "doping limits", "method": {"name": "r²SCAN supercells of the charged native defects, at one k-point, corrected for their size, and set against HSE06's band edges", "program": "VASP 6.6.1, with our DFT code for the band edges and the permittivity, and pydefect 0.10.1 for the correction", "known_error": "Where two crystals' limits differed by 0.75 eV or more, the one with the lower value had reached the higher measured carrier density in 26 of 26 p-type pairs, mostly against three oxides, and 36 of 47 n-type ones, and in wide gaps the limits can be too hopeful by 0.7 eV or more."}, "notes": ["The limits are from vacancies of Ti, As and O; the vacancy of a whole As₂O₇ ion; interstitial Ti, As and O; the antisites O on Ti, O on As, Ti on O, As on O, As on Ti and Ti on As. Of the sites of O, only three were calculated. Net charges are in brackets, with any spin. With its electrons paired, each is taken at its usual charges, or, if it has none, at growing charges of both signs, up to one that is too great for it, and beyond 4 only as far as its ions' full charges lead. Unpaired electrons are tried where one of those states has a level for them. A listed state needn't be the defect's stable one anywhere in the gap, and at a high charge may include carriers that the host traps beside it. No molecular ion was calculated as an interstitial. The supercell has 80 atoms, and its images lie 10.3 Å apart. There, at one mean-value k-point, away from Γ, VASP relaxed 121 defect structures with PBEsol, and then, with r²SCAN, each defect's best at each charge that it held. A relaxation stops, often at its first step in the second functional, once it is predicted to gain under 4 meV more in the first or 8 meV in the second, and that gain is counted. One that runs out of steps may have up to 50 meV left. The size correction (after Kumagai and Oba) uses a static permittivity of 14 to 21 by axis.", "A limit is the Fermi level at which the first of these native defects costs nothing, and says nothing of whether a dopant dissolves or is shallow.", "Aligned by the mean electrostatic potential, HSE06's valence-band top lies 0.79 eV below r²SCAN's, and its conduction-band bottom 0.54 eV above r²SCAN's, whose gap is 3.26 eV with the supercell's settings. HSE06 can make a gap this wide too narrow, and both limits too hopeful. In our tests the limits were up to 0.7 eV too hopeful in main-group oxides and nitrides, and the gaps fell shortest in salts, while those of titanates and a tantalate were about right. The chemical potentials are bounded by the crystal's competing phases, calculated in our DFT code with r²SCAN at 0 K, and by O₂ at 1000 K and 1 bar, with free energies from CODATA and the NIST-JANAF tables. Any lower form of its own formula is ignored.", "The remaining notes are on the crystal's structure and ground state.", "In a wide-gap oxide of Ti, V, Nb, Ta, Mo or W, the gap in r²SCAN is typically 0 to 15% below the measured edge of absorption, by our tests."], "caution": "Some of these results are doubtful; see the notes after them.", "structure": {"cell": {"a": 6.903, "b": 7.973, "c": 9.459, "beta": 103.96}, "sites": [["Ti", "4a", 0, 0, 0], ["As", "8f", 0.1945, 0.3664, 0.1988], ["O", "4e", 0, 0.4716, 0.25], ["O", "8f", 0.1059, 0.1817, 0.13], ["O", "8f", 0.1296, 0.1607, 0.6466], ["O", "8f", 0.2408, 0.0086, 0.9228]], "relaxed_in": "r²SCAN", "starting_structure": "a measured one from the Crystallography Open Database"}, "values": {"host_band_gap_eV": 4.58, "p_type_limit_above_valence_band_eV": null, "n_type_limit_below_conduction_band_eV": 0.31, "growth_for_these_limits": "the best for each doping", "are_only_lower_bounds": true}, "ground_state": {"method": "r²SCAN", "program": "our DFT code", "energy_above_hull_meV_per_atom": 0, "magnetic_order": "none"}, "notes_on_the_results": {"notes": ["p-type limit: not settled, since the atoms didn't settle around one form of Ti on O (6+), which might pin first. The structures that did settle put it at 1.86 eV or more, counted from the valence-band top into the gap. With the Fermi level at that value, the O vacancy (2+) and interstitial Ti (4+) cost nothing. This is with chemical potentials, counted from the elements at 0 K, of −7.79 eV for Ti, −1.71 eV for As and −1.10 eV for O, in equilibrium with O₂ gas at 1000 K and 1 bar.", "In that growth, with the Fermi level at the valence-band top, the formation energies, in the order in which the donors would pin it, are −3.71 eV for the O vacancy (2+), −7.43 eV for interstitial Ti (4+), −7.24 eV for the As₂O₇ vacancy (4+), −8.52 eV for As on O (5+), −5.06 eV for interstitial Ti (3+, spin 1/2), −4.72 eV for interstitial As (3+), −7.78 eV for interstitial As (5+), −6.15 eV for Ti on O (4+), −9.02 eV for Ti on O (6+), −6.00 eV for interstitial As (4+, spin 1/2), −1.43 eV for As on Ti (+), −6.78 eV for Ti on O (5+, spin 1/2), −3.71 eV for As on O (3+), −4.77 eV for As on O (4+, spin 1/2), −3.42 eV for Ti on O (3+, spin 1/2), −1.05 eV for Ti on O (2+), −0.58 eV for As on O (2+, spin 1/2), 4.56 eV for O on As (3+, spin 1), 2.13 eV for As on O (+), 5.54 eV for O on As (2+, spin 1/2), 6.43 eV for O on Ti (2+), 6.87 eV for O on As (+) and 7.75 eV for O on Ti (+, spin 1/2). For a lower form of O on As (3+, spin 1) and As on O (7+) there is only a rough estimate from PBEsol, by which each would pin the Fermi level later. Around the O vacancy (2+), one As atom nearby moves 1.4 Å away from the site, and then has 4 O at 1.67 to 1.84 Å.", "n-type limit: 0.31 eV, counted from the conduction-band bottom into the gap. With the Fermi level there, the As vacancy (5−) and Ti on As (−) cost nothing. This is in the growth that favours n-type doping most, with chemical potentials, counted from the elements at 0 K, of −7.99 eV for Ti, −1.44 eV for As and −1.15 eV for O, in equilibrium with solid As₂O₃ from the Materials Project.", "In that growth, with the Fermi level at the conduction-band bottom, the formation energies, in the order in which the acceptors would pin it, are −1.56 eV for the As vacancy (5−), −0.31 eV for Ti on As (−), −0.48 eV for interstitial O (2−), −0.50 eV for the Ti vacancy (4−), 0.21 eV for the As vacancy (4−, spin 1/2), 0.06 eV for As on Ti (−), 0.72 eV for O on Ti (6−), 2.01 eV for O on Ti (5−, spin 1/2), 2.11 eV for Ti on O (5−, spin 1/2), 2.46 eV for O on As (5−), 1.61 eV for the Ti vacancy (3−, spin 1/2), 2.23 eV for Ti on O (4−), 2.24 eV for O on Ti (4−), 2.38 eV for O on As (4−, spin 1/2), 2.73 eV for O on As (3−), 3.51 eV for O on Ti (3−, spin 1/2), 4.03 eV for As on O (3−), 1.82 eV for interstitial O (−, spin 1/2), 3.99 eV for O on As (2−, spin 1/2), 5.10 eV for O on Ti (2−), 4.16 eV for As on O (−), 6.57 eV for O on As (−) and 7.74 eV for O on Ti (−, spin 1/2). Where a defect costs more at a greater charge, by these energies it never takes that charge with the Fermi level in the gap. For Ti on O (2−) there is only a rough estimate from PBEsol, by which it would pin the Fermi level later. Around the As vacancy (5−), one O atom nearby moves 1.0 Å away from the site, and then has 1 Ti at 1.79 Å and 1 As at 1.89 Å, while one other O atom moves 0.9 Å away from the site.", "O on Ti (4+), O on Ti (3+) and O on As (4+) are left out, since each doesn't hold that charge here, and takes electrons from the valence band or from distant atoms. O on As (7−), O on As (6−), Ti on O (3−) and As on O (2−) are left out, since each doesn't hold that charge here, and gives electrons to the conduction band or to distant atoms. Whether a defect holds a charge was tested only in PBEsol or r²SCAN, so a state that is left out might be held with the Fermi level between r²SCAN's band edge and HSE06's. The n-type limit lies beyond r²SCAN's own band edge, so such a state could pin the Fermi level sooner.", "A self-trapped electron in the perfect crystal, which isn't counted here, costs nothing with the Fermi level 0.45 eV below the conduction-band bottom, so by this method it pins the Fermi level there first.", "Another form of this crystal is 5 meV per atom lower, so this one may be unstable to a distortion that this supercell can't hold."]}, "run_times": {"this_property": ["Our DFT code, r²SCAN single point (20 atoms, 45 k-points): 10 s on 4 vCPUs (AMD EPYC).", "Our DFT code, HSE06 single point with band energies (20 atoms, 30 k-points, bands at 3 k-points): 74 s on 16 vCPUs (AMD EPYC).", "Our DFT code, r²SCAN single point with band energies (20 atoms, 75 k-points, bands at 4 k-points): 29 s on 4 vCPUs (AMD EPYC).", "Our DFT code, r²SCAN DFPT Γ-point phonons, permittivity and Born charges with their ground state (20 atoms, 45 k-points, further k-points of its own for the field's response): 58 s on 16 vCPUs (AMD EPYC).", "pydefect, finite-size charge corrections, 168 runs: 2 to 4 s each on 4 vCPUs, summing to 7.7 min.", "Its runs, timed or not, include those on the perfect crystal, and any on an element, but not those behind its hull of competing phases."]}}